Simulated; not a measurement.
{"formula": "RbLiPbCl4", "space_group": "P2_1/m", "property": "spin–orbit splittings at the band edges", "method": {"name": "r²SCAN with spin–orbit coupling", "program": "dft", "known_error": "In our tests on 11 semiconductors with no atom heavier than tellurium, r²SCAN's split-off energies were typically 5% under the measured ones (in Carrier and Wei, arXiv:cond-mat/0403409), while its gaps are usually too narrow, and its spin splittings have had only one test against measurement (Sakano et al., arXiv:1205.3005)."}, "notes": ["The bands, and so the gap, were made self-consistent with spin–orbit coupling, with no atom moved.", "The crystal has an inversion, which with time reversal keeps every level twofold, so no band's spins are split.", "Coordinates of k are in the reciprocal axes of the conventional cell.", "The remaining notes are on the crystal's structure and ground state.", "Without spin–orbit coupling, the gap in r²SCAN+rVV10 of a halide of Tl or Pb is typically about 10% too narrow.", "With spin–orbit coupling a gap in r²SCAN+rVV10 is usually too narrow, so it needn't be nearer the real one than the gap without."], "structure": {"cell": {"a": 6.638, "b": 6.803, "c": 8.874, "beta": 109.5}, "sites": [["Rb", "2e", 0.2357, 0.25, 0.4353], ["Li", "2e", 0.7185, 0.25, 0.8116], ["Pb", "2e", 0.2724, 0.25, 0.9461], ["Cl", "2e", 0.9186, 0.25, 0.6472], ["Cl", "2e", 0.9268, 0.25, 0.0752], ["Cl", "4f", 0.48, 0.5052, 0.7736]], "relaxed_in": "r²SCAN+rVV10", "starting_structure": "a calculated one from the Alexandria database"}, "values": {"r²SCAN_gap_without_the_coupling_eV": 4.4, "r²SCAN_gap_with_the_coupling_eV": 3.78, "valence_top_at": "near k = (0, 0.33, 0.5)", "conduction_bottom_at": "near k = (0.5, 0.33, 0)", "valence_spin_splitting_meV": 0, "valence_spin_splitting_coefficient_α_eV_Å": 0, "conduction_spin_splitting_meV": 0, "conduction_spin_splitting_coefficient_α_eV_Å": 0}, "ground_state": {"method": "r²SCAN+rVV10", "program": "dft", "energy_above_hull_meV_per_atom": 37, "magnetic_order": "none"}, "notes_on_the_results": {"notes": ["Without the coupling, neither edge is a threefold level that lies clear of the other bands, so no split-off energy is given."]}, "run_times": {"this_property": ["r²SCAN single point, 2 runs (14 atoms): 5 s (24 k-points) and 9 s (96 k-points) on 4 vCPUs (AMD EPYC).", "r²SCAN single point with band energies, 2 runs (14 atoms, 24 k-points): 5 s (bands at 49 k-points) and 7 s (bands at 86 k-points) on 16 vCPUs (AMD EPYC).", "r²SCAN single point with band energies (14 atoms, 24 k-points, bands at 17 k-points): 5 s on 4 vCPUs (AMD EPYC).", "r²SCAN+SOC single point with band energies (14 atoms, 24 k-points, with a search for the band edges over many further k-points): 16 s on 16 vCPUs (Intel Xeon).", "Together these used 8.7 vCPU-minutes."]}}